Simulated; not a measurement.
{"formula": "Sc2Ti4Al3C3", "space_group": "C2/c", "property": "relaxed structure and formation energy", "method": {"name": "r²SCAN", "program": "dft", "known_error": "On alloys and other crystals with few anions or none in our tests, it missed measured formation enthalpies by 0.05 eV per atom and volumes by 1.5% on average. Its competing phases and elements may have used any of our builds. Put on one zero, their energies agreed within 0.13 meV per atom in nine of ten, but about one magnetic run in fifty ended in another state."}, "notes": ["A learned potential took the relaxation's first steps, and DFT finished it. No distortion of lower symmetry was looked for, except any that an order of spins or orbitals brings, so the crystal may be unstable against one.", "The hull is built from a list of measured and predicted phases of these elements, in the same method. Most of those were relaxed by a learned potential and then loosely by DFT, which in a few left the potential's cell as it was.", "In our tests the cohesive energies of 22 transition metals missed by 0.4 eV per atom on average, and a compound carries its elements' errors in proportion.", "The states at the Fermi level are averaged over about 0.1 eV.", "A label such as Ti1 counts that element's sites, in the structure's order.", "Our list of phases has no other structure of this formula, so none was compared."], "values": {"formation_energy_eV_per_atom": -0.767, "energy_above_hull_meV_per_atom": 17, "cohesive_energy_eV_per_atom": 5.8, "band_gap_eV": 0.0, "states_at_fermi_level_per_eV_per_atom": 0.38, "unenhanced_sommerfeld_coefficient_mJ_per_K2_per_mol_of_atoms": 0.88, "density_g_per_cm3": 3.74, "volume_Å3_per_atom": 14.73, "magnetic_order": "none", "dimensions_of_bonding": 3, "is_polar": false, "nearest_neighbours_Å": {"Ti–C": 2.09, "Sc–C": 2.33, "Al–Al": 2.72}, "neighbours": {"Sc": "3 C at 2.33 Å, 8 Ti at 3.08 to 3.20 Å, 6 Al at 3.27 to 3.51 Å and 1 Sc at 3.37 Å", "Ti1 and Ti2": "3 C at 2.09 to 2.11 Å, 3 Al at 2.83 to 2.86 Å, 5 Ti at 2.84 to 3.18 Å and 4 Sc at 3.08 to 3.20 Å", "Al1 and Al2": "4 Al at 2.72 to 2.73 Å, 4 Ti at 2.83 to 2.86 Å and 4 Sc at 3.27 to 3.51 Å", "C1 and C2": "4 Ti at 2.09 to 2.11 Å and 2 Sc at 2.33 Å [CTi₄Sc₂ octahedron, angles 85 to 98°]"}, "lowest_mixture_of_other_formulas": [{"formula": "Ti3AlC2", "space_group": "P6_3/mmc", "share_of_atoms": 0.5, "formation_energy_eV_per_atom": -0.883, "structure_is_from": "the Materials Project"}, {"formula": "Sc3AlC", "space_group": "Pm-3m", "share_of_atoms": 0.208, "formation_energy_eV_per_atom": -0.695, "structure_is_from": "the Materials Project"}, {"formula": "Ti2AlC", "space_group": "P6_3/mmc", "share_of_atoms": 0.167, "formation_energy_eV_per_atom": -0.792, "structure_is_from": "the Materials Project"}, {"formula": "ScAl2", "space_group": "Fd-3m", "share_of_atoms": 0.125, "formation_energy_eV_per_atom": -0.53, "structure_is_from": "the Materials Project"}], "energy_above_that_mixture_meV_per_atom": 17}, "structure": {"cell": {"a": 9.422, "b": 5.443, "c": 14.157, "beta": 103.1}, "sites": [["Sc", "8f", 0.0458, 0.0812, 0.896], ["Ti", "8f", 0.1093, 0.409, 0.0781], ["Ti", "8f", 0.2274, 0.4197, 0.4219], ["Al", "4e", 0, 0.4345, 0.25], ["Al", "8f", 0.24, 0.155, 0.2504], ["C", "4c", 0.25, 0.25, 0], ["C", "8f", 0.0857, 0.2571, 0.5001]], "relaxed_in": "r²SCAN", "before_relaxation": {"source": "a calculated one from the Open Quantum Materials Database", "space_group": "C2/c", "cell": {"a": 9.448, "b": 5.457, "c": 14.155, "beta": 103.12}, "sites": [["Sc", "8f", 0.0459, 0.0814, 0.8963], ["Ti", "8f", 0.1094, 0.4095, 0.0783], ["Ti", "8f", 0.2269, 0.4193, 0.4217], ["Al", "4e", 0, 0.4312, 0.25], ["Al", "8f", 0.2411, 0.1555, 0.2503], ["C", "4c", 0.25, 0.25, 0], ["C", "8f", 0.0852, 0.2554, 0.5002]]}}, "notes_on_the_results": {"notes": ["Through its 3 C, Sc shares edges with 1 Sc and 2 Ti, and corners with 1 Sc (Sc–C–Sc 180°) and 8 Ti. Through its 3 C, each Ti shares edges with 1 Sc and 2 Ti, and corners with 4 Sc and 5 Ti (Ti–C–Ti 94 to 180°). That count leaves out Al.", "The formation energy is relative to hcp Sc (ferromagnetic in r²SCAN, unlike the real metal; the moments lower that metal by about 40 meV per Sc atom), ω-Ti (lower in r²SCAN than its usual form), fcc Al and graphite.", "No lower state came from starting with parallel or opposed spins."]}, "run_times": {"relaxation_and_ground_state": ["The learned potential PET-MAD, first guess at the structure, which DFT may not use (24 atoms): 23 s on 4 vCPUs (Intel Xeon).", "r²SCAN single point, 12 runs: from 8 s (24 atoms, 96 k-points, light settings) to 33 s (48 atoms, 48 k-points, spin-polarised, light settings) on 16 vCPUs, summing to 3.1 min.", "r²SCAN relaxation (24 atoms, 120 k-points, 5 steps): 16 s on 16 vCPUs (AMD EPYC).", "r²SCAN single point with band energies (24 atoms, 147 k-points, bands at 164 k-points): 25 s on 16 vCPUs (AMD EPYC).", "Together these used 63 vCPU-minutes."]}}